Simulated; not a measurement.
{"formula": "CaAg2SnS4", "space_group": "I222", "property": "elastic stiffness", "method": {"name": "r²SCAN, from the stresses under strains of about 1% with the atoms relaxed, at 0 K", "program": "dft", "known_error": "In our tests of r²SCAN on semiconductors and insulators without moments, the bulk modulus was typically 6% from the measured one (167 crystals), and the shear modulus 4%, mostly too high (57)."}, "notes": ["The constants are the independent ones, in Voigt's notation, with x along a and y in the plane of a and b.", "The first three moduli are a polycrystal's, as Hill's means of Reuss's and Voigt's bounds, and they give the sound speeds and the Debye temperature. The hydrostatic bulk modulus is a single crystal's, in the limit of zero pressure. The minimum conductivity is Cahill's estimate of what vibrations alone would carry in the same solid fully disordered, at high temperature, and isn't the crystal's.", "An elastically stable crystal can still have unstable vibrations.", "The values leave out spin–orbit coupling.", "The remaining notes are on the crystal's structure and ground state.", "r²SCAN puts Cu's and Ag's filled d levels too high, so such a compound's gap is typically 0.6 to 1.1 eV too narrow, and can close."], "caution": "Some of these results are doubtful; see the notes after them.", "structure": {"cell": {"a": 6.885, "b": 7.233, "c": 7.618}, "sites": [["Ag", "4g", 0, 0.2949, 0], ["Ca", "2b", 0.5, 0, 0], ["Sn", "2c", 0, 0, 0.5], ["S", "8k", 0.2, 0.203, 0.6734]], "relaxed_in": "r²SCAN", "starting_structure": "a calculated one from the Alexandria database"}, "values": {"bulk_modulus_GPa": 31.9, "shear_modulus_GPa": 8.3, "young_modulus_GPa": 22.9, "poisson_ratio": 0.38, "elastically_stable": true, "elastic_constants_GPa": {"C11": 92.5, "C12": 21.0, "C13": 29.3, "C22": 66.9, "C23": 20.5, "C33": 28.5, "C44": 4.0, "C55": 8.6, "C66": 2.9}, "density_g_per_cm3": 4.4, "hydrostatic_bulk_modulus_GPa": 27.3, "bulk_modulus_bounds_GPa": [27.3, 36.6], "shear_modulus_bounds_GPa": [5.7, 10.9], "universal_anisotropy_index": 5.0, "bulk_over_shear_modulus": 3.86, "young_moduli_along_x_y_z_GPa": [62.4, 52.2, 16.1], "linear_compressibilities_along_x_y_z_per_TPa": [-0.44, 5.38, 31.7], "longitudinal_sound_speed_km_per_s": 3.13, "transverse_sound_speed_km_per_s": 1.37, "mean_sound_speed_km_per_s": 1.55, "debye_temperature_K": 160, "minimum_lattice_thermal_conductivity_W_per_m_K": 0.4}, "ground_state": {"method": "r²SCAN", "program": "dft", "energy_above_hull_meV_per_atom": 53, "magnetic_order": "none"}, "notes_on_the_results": {"notes": ["The crystal is so anisotropic that its polycrystal's shear modulus, and what follows from that, is only a rough guide."]}, "run_times": {"this_property": ["r²SCAN relaxation in a fixed cell for the elastic constants, 7 runs (8 atoms, 288 k-points): from 7 s (1 step) to 29 s (5 steps) on 16 vCPUs, summing to 2.3 min.", "r²SCAN single point for the elastic constants (8 atoms, 288 k-points): 20 s on 4 vCPUs (Intel Xeon).", "Together these used 38 vCPU-minutes."]}}